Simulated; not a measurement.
{"property": "cleavage", "host": "Ti", "host_structure": "hcp", "plane": "(0 0 0 1)", "series": ["The cleavage of hcp Ti", "The cleavage of hcp crystals on (0 0 0 1)"], "definition": "The work of separation is the energy to part the crystal at a cut, per unit area, and so is the sum of the two new faces' energies. The rigid one moves the two sides apart with no atom relaxed, and the traction is its slope with the opening. The cut is the one with the lowest relaxed work that was found in the plane's own cell, and the lowest work also counts any wider cell that was searched. Griffith's toughness is the stress intensity at which a sharp mode-I crack on this plane releases the lowest work, by anisotropic elasticity in plane strain. It is given as a range over the directions of the crack's front. It leaves out lattice trapping and plastic flow, so a ductile metal's real toughness is far higher. The z axis is the plane's normal, so a slab's upper face is (0 0 0 1).", "method": "r²SCAN in VASP 6.6.1 (a patched build), on 8 atoms that are 18.6 Å thick, in a cell of 2.94 × 2.94 Å at 60°, with about 12.5 Å of vacuum once they're apart. The learned potential PET-MAD ranked 1 cut of the plane's own cell, and searched the lowest for other forms, in 32 relaxations from shakes and bursts of heat. It searched 1 doubled cell and the 2×2 one likewise, for reconstructions and stepped cuts, in 179 more. r²SCAN then relaxed the starts that are listed, and every value and structure here is DFT's. No atom was added or removed, and a reconstruction of a longer period would be missed. Proposed forms in which a layer peels off, or a whole dense plane of a clean face slides onto other sites, were left out, since in a metastable crystal they begin another phase. The slab's middle, with 2 of its atoms, was held as in the crystal. The rest was relaxed on 144 k-points, and the energy is on 400 k-points, with Methfessel–Paxton smearing of 0.16 eV and, where its faces differ, a dipole correction. A relaxation had that only if the slab has a gap and its two vacuum levels differ by over 1 eV. The closed cell has the same points in the plane, and its cut was opened by lengthening its third vector, with fewer points along that as it opens, which can move the curve's tail by up to 3% of the work. All values are from plane waves to 600 eV and the PAW dataset Ti_sv_GW. Stresses were corrected for the basis's Pulay stress. Moments, parallel on each face, were tried on any d elements among the atoms that lose bonds. A magnetic state is given if it's over 4 meV lower, so where moments are just setting in, a traction can be too high by a few per cent of the peak. PBEsol, RPBE and r²SCAN+rVV10 repeated the key energies, and the traction at r²SCAN's peak, as single points on its structures, strained to their own lattices, but for r²SCAN+rVV10, which is on r²SCAN's. The other functionals had the starting moments of r²SCAN's magnetic states, and tried no others. Bader's charges aren't given, since this crystal's density seems to have maxima between its atoms, each of which critic2 gives to one neighbour by chance. Neighbours are listed out to 3.50 Å, or to 1.22 times the nearest one's distance if that is more, and gaps are those on the k-mesh. There is no spin–orbit coupling, zero-point motion or temperature.", "known_errors": "The main method missed its check against published measurements, most of them taken from abstracts or at second hand: Griffith's toughness was off by 64% (1.3 MPa√m) at the median of 12 measured planes of metallic crystals, and too low in 9, as plastic flow adds to the real one, and the order was right in 60% of the pairs whose measurements differ by over 30%. The plane of lowest toughness was one that is seen to cleave most readily in 36 of 47 crystals. In a sample of planes, a finer k-mesh or a thicker slab moved the work by under 1%, but by 3% where a face reconstructs deeply. Single points in a second code, our DFT code, on the same structures gave most works within 2%, and all within about 4%. With dispersion a slab still attracts its images: twice the vacuum raised such functionals' works by up to 0.013 J/m², which is 3% of a layered crystal's. A harder search of the wider cells was then added wherever a wider form competes, except in metallic elements, but such a plane may have a still lower one. The traction is that of the cut of the lowest rigid work, and on the learned potential another cut's peak is over 10% lower in 4% of planes.", "doubts": ["Some of these results are doubtful; see the notes after them."], "rigid_work_of_separation_J_per_m2": {"r2SCAN": 4.1, "PBEsol": 4.55, "RPBE": 3.75, "r2SCAN+rVV10": 4.5}, "relaxed_work_of_separation_J_per_m2": {"r2SCAN": 3.96, "PBEsol": 4.36, "RPBE": 3.61, "r2SCAN+rVV10": 4.35}, "agreement_on_the_lowest_work": "The methods span 0.75 J/m², or 18% of their mean size.", "peak_traction_GPa": {"r2SCAN": 23.6, "PBEsol": 23.2, "RPBE": 20.2, "r2SCAN+rVV10": 24.5}, "agreement_on_the_traction": "The methods span 4.3 GPa, or 19% of their mean size.", "opening_at_the_peak_r2SCAN_ang": 0.95, "Griffith_toughness_r2SCAN_MPa_sqrt_m": [0.79, 0.79], "stiffness_along_the_normal_r2SCAN_GPa": 198, "cut": {"bonds_broken_in_the_cell": "3 Ti–Ti of 2.87 Å", "outermost_atoms": "1 Ti on both faces", "gap_between_its_atomic_planes_ang": 2.32, "bonds_broken_per_nm2": 40.2, "rigid_work_per_broken_bond_r2SCAN_eV": 0.64}, "perfect_crystal_r2SCAN": {"space_group": "P6_3/mmc (194)", "conventional_cell_to_which_the_indices_refer": {"a_ang": 2.936, "c_ang": 4.638, "gamma": 120.0}, "atoms": [{"element": "Ti", "neighbours_ang": "6 Ti at 2.872, 6 Ti at 2.936"}]}, "rigid_opening_r2SCAN": {"columns": ["opening_ang", "energy_J_per_m2", "traction_GPa", "largest_moment_muB"], "rows": ["0 | 0.0 | 0.01 | –", "0.15 | 0.064 | 8.0 | –", "0.3 | 0.234 | 14.2 | –", "0.45 | 0.483 | 18.5 | –", "0.6 | 0.786 | 21.4 | –", "0.8 | 1.239 | 23.3 | –", "0.95 | 1.595 | 23.6 | –", "1.05 | 1.832 | 23.5 | –", "1.4 | 2.587 | 17.6 | 0.41", "1.9 | 3.282 | 10.8 | 0.64", "2.6 | 3.807 | 4.77 | 0.73", "3.6 | 4.06 | 0.5 | 0.82", "apart | 4.1 | – | 0.83"]}, "starts_on_the_coarser_mesh_r2SCAN": [{"start": "the rigid cut", "work_J_per_m2": 4.41}, {"start": "a trial of moments", "work_J_per_m2": 3.96, "ended": "as the one given"}, {"start": "a shake of the best", "work_J_per_m2": 3.96}], "relaxed_slab_r2SCAN": {"work_function_eV": 3.99, "moment_muB_per_cell": 2.36, "outermost_atoms_of_either_face": [{"element": "Ti", "depth_ang": 0.0, "moved_outwards_ang": -0.07, "moved_sideways_ang": 0.0, "neighbours_ang": "3 Ti at 2.772, 6 Ti at 2.936", "moment_muB": 0.75}, {"element": "Ti", "depth_ang": 2.19, "moved_outwards_ang": 0.06, "moved_sideways_ang": 0.0, "neighbours_ang": "3 Ti at 2.772, 9 Ti at 2.936", "moment_muB": -0.22}], "structure": {"cell_ang": [[2.936, 0.0, 0.0], [1.468, 2.543, 0.0], [0.0, 0.0, 28.7]], "atoms_ang": ["Ti -1.468 -0.848 6.316", "Ti -1.468 0.848 8.510", "Ti -1.468 -0.848 10.908", "Ti -1.468 0.848 13.207", "Ti -1.468 -0.848 15.526", "Ti -1.468 0.848 17.825", "Ti -1.468 -0.848 20.223", "Ti -1.468 0.848 22.416"]}}, "notes_on_the_results": {"doubts": ["From either of two starts, a single point for PBEsol's value kept under half the moments of the state that it repeats, so it may be another magnetic state's.", "In r²SCAN this structure is unstable, or nearly so, even with no load: its lowest phonon is 0.85i THz at q = (0.667, -0.333, 0.5), and its stiffness's least eigenvalue 52 GPa. So the values are those of a crystal that may distort only as far as its cell and symmetry allow.", "r²SCAN gave the host's atoms at the faces moments of up to 0.83 μB, though the crystal isn't a magnet. It tends to overstate metals' magnetism.", "Real hcp Ti is stable, but its calculated phonon at H is slightly imaginary. "]}, "run_times": ["r²SCAN relaxation of the crystal, in VASP (2 atoms): 612 s on 16 vCPUs (AMD EPYC).", "a search of cuts and their faces on the learned potential PET-MAD (8 atoms): 101 s on 16 vCPUs (AMD EPYC).", "r²SCAN relaxation of a slab, in VASP, 2 runs (8 atoms): 375 to 572 s each on 16 vCPUs (AMD EPYC).", "r²SCAN relaxation of a slab, from a shake, in VASP (8 atoms): 2,192 s on 16 vCPUs (AMD EPYC).", "r²SCAN single point of the closed cell, in VASP (8 atoms): 330 s on 16 vCPUs (AMD EPYC).", "r²SCAN single point of a slab, in VASP, 2 runs (8 atoms): 868 to 982 s each on 16 vCPUs (AMD EPYC).", "r²SCAN single point of a partly opened cut, in VASP, 11 runs (8 atoms): 382 to 10,025 s each on 16 vCPUs (AMD EPYC, Intel Xeon).", "PBEsol relaxation of the crystal, in VASP (2 atoms): 144 s on 16 vCPUs (AMD EPYC).", "PBEsol single point of the closed cell, in VASP (8 atoms): 146 s on 16 vCPUs (Intel Xeon).", "PBEsol single point of a slab, in VASP, 4 runs (8 atoms): 257 to 857 s each on 16 vCPUs (AMD EPYC).", "PBEsol single point of a partly opened cut, in VASP (8 atoms): 340 s on 16 vCPUs (AMD EPYC).", "RPBE relaxation of the crystal, in VASP (2 atoms): 90 s on 16 vCPUs (AMD EPYC).", "RPBE single point of the closed cell, in VASP (8 atoms): 253 s on 16 vCPUs (AMD EPYC).", "RPBE single point of a slab, in VASP, 2 runs (8 atoms): 218 to 312 s each on 16 vCPUs (AMD EPYC, Intel Xeon).", "RPBE single point of a partly opened cut, in VASP (8 atoms): 373 s on 16 vCPUs (AMD EPYC).", "r²SCAN+rVV10 single point of the closed cell, in VASP (8 atoms): 374 s on 16 vCPUs (AMD EPYC).", "r²SCAN+rVV10 single point of a slab, in VASP, 2 runs (8 atoms): 837 to 984 s each on 16 vCPUs (AMD EPYC).", "r²SCAN+rVV10 single point of a partly opened cut, in VASP (8 atoms): 708 s on 16 vCPUs (AMD EPYC).", "a search of faces in a wider cell on the learned potential PET-MAD, 2 runs (16 to 32 atoms): 96 to 268 s each on 16 vCPUs (AMD EPYC, Intel Xeon).", "r²SCAN phonons and stiffness of the unstrained crystal, in VASP (36 atoms): 7,908 s on 32 vCPUs (AMD EPYC)."]}